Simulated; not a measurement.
{"formula": "CuIrS2", "space_group": "P2/m", "property": "relaxed structure and formation energy", "method": {"name": "r²SCAN", "program": "dft", "known_error": "On compounds other than oxides and halides in our tests, it missed measured formation enthalpies by 0.06 eV per atom and volumes by 1.6% on average. Its competing phases and elements may have used any of our builds. Put on one zero, their energies agreed within 0.13 meV per atom in nine of ten, but about one magnetic run in fifty ended in another state."}, "notes": ["A learned potential took the relaxation's first steps, and DFT finished it. No distortion of lower symmetry was looked for, except any that an order of spins or orbitals brings, so the crystal may be unstable against one.", "The values with spin–orbit coupling rest on a further run, with no atom moved. All the others leave it out.", "The hull is built from a list of measured and predicted phases of these elements, in the same method. Most of those were relaxed by a learned potential and then loosely by DFT, which in a few left the potential's cell as it was.", "In our tests the cohesive energies of 22 transition metals missed by 0.4 eV per atom on average, and a compound carries its elements' errors in proportion.", "A label such as Ir1 counts that element's sites, in the structure's order.", "The formation energy is relative to fcc Cu, fcc Ir and orthorhombic S₈.", "Our list of phases has no other structure of this formula, so none was compared.", "r²SCAN puts Cu's and Ag's filled d levels too high, so such a compound's gap is typically 0.6 to 1.1 eV too narrow, and can close."], "caution": "Some of these results are doubtful; see the notes after them.", "values": {"formation_energy_eV_per_atom": -0.346, "energy_above_hull_meV_per_atom": 87, "cohesive_energy_eV_per_atom": 4.58, "band_gap_eV": 0.2, "gap_is_direct": false, "least_direct_gap_eV": 0.37, "density_g_per_cm3": 7.91, "volume_Å3_per_atom": 16.78, "magnetic_order": "none", "formation_energy_with_spin_orbit_eV_per_atom": -0.348, "band_gap_with_spin_orbit_eV": 0.26, "least_direct_gap_with_spin_orbit_eV": 0.49, "dimensions_of_bonding": 3, "is_polar": false, "nearest_neighbours_Å": {"Cu–S": 2.16, "Ir–S": 2.37}, "neighbours": {"Cu": "3 S (1 at 2.16 and 2 at 2.36 Å), 1 Ir at 2.70 Å and 1 Cu at 2.73 Å [CuS₃, with angles of 99 and 127°; 1 more S at 3.02 Å]", "Ir1": "6 S (2 at 2.39 and 4 at 2.43 Å) and 2 Cu at 2.70 Å [IrS₆ octahedron, angles 81 to 99°]", "Ir2": "6 S (4 at 2.37 and 2 at 2.38 Å) [IrS₆ octahedron, angles 82 to 98°]", "S1": "1 Cu at 2.16 Å and 3 Ir (2 at 2.37 and 1 at 2.39 Å)", "S2": "2 Cu at 2.36 Å and 3 Ir (1 at 2.38 and 2 at 2.43 Å)"}, "shortest_distances_of_other_pairs_Å": {"Ir–Ir": 3.58}, "lowest_mixture_of_other_formulas": [{"formula": "CuIr2S4", "space_group": "Fd-3m", "share_of_atoms": 0.875, "formation_energy_eV_per_atom": -0.495, "structure_is_from": "the Materials Project"}, {"formula": "Cu", "share_of_atoms": 0.125}], "energy_above_that_mixture_meV_per_atom": 87}, "structure": {"cell": {"a": 6.173, "b": 3.582, "c": 6.281, "beta": 104.88}, "sites": [["Cu", "2m", 0.4442, 0, 0.1964], ["Ir", "1a", 0, 0, 0], ["Ir", "1f", 0, 0.5, 0.5], ["S", "2m", 0.193, 0, 0.7156], ["S", "2n", 0.2054, 0.5, 0.2269]], "relaxed_in": "r²SCAN", "before_relaxation": {"source": "a calculated one from the Alexandria database", "space_group": "P2/m", "cell": {"a": 6.163, "b": 3.622, "c": 6.356, "beta": 104.27}, "sites": [["Cu", "2m", 0.4443, 0, 0.1953], ["Ir", "1a", 0, 0, 0], ["Ir", "1f", 0, 0.5, 0.5], ["S", "2m", 0.19, 0, 0.7124], ["S", "2n", 0.2024, 0.5, 0.2236]]}}, "notes_on_the_results": {"notes": ["With a gap as narrow as this crystal's, r²SCAN can put the wrong valley lowest, as it does in Ge.", "Through its 3 S, Cu shares an edge with 1 Ir, and corners with 2 Cu (Cu–S–Cu 99°) and 7 Ir. Through its 6 S, Ir1 shares edges with 2 Cu and 6 Ir, and corners with 6 Cu. Through its 6 S, Ir2 shares edges with 6 Ir, and corners with 8 Cu.", "No moments survive from a start with parallel spins.", "The band gap is indirect, from a point near k = (0.41, 0.01, 0.3) to the zone-boundary point k = (0.5, 0, −0.5). At their nearest, the two edges' k-points lie 0.25 Å⁻¹ apart. The least direct gap lies at the zone-boundary point k = (0.5, 0, −0.5). Here k is in the reciprocal axes of the conventional cell.", "Spin–orbit coupling changes the gap by at most a third, and on average narrows the direct gaps by under a third of the least one, so the bands are taken not to be inverted by it."]}, "run_times": {"relaxation_and_ground_state": ["The learned potential PET-MAD, first guess at the structure, which DFT may not use (8 atoms): 13 s on 4 vCPUs (AMD EPYC).", "r²SCAN single point, 6 runs (8 atoms): from 8 s (80 k-points) to 27 s (288 k-points) on 4 vCPUs (Intel Xeon), summing to 92 s.", "r²SCAN relaxation (8 atoms, 128 k-points, 6 steps): 28 s on 4 vCPUs (Intel Xeon).", "r²SCAN single point with band energies (8 atoms, 160 k-points, bands at 267 k-points): 12 s on 16 vCPUs (Intel Xeon).", "r²SCAN single point with band energies, 2 runs (8 atoms, 160 k-points): 12 s (bands at 10 k-points) and 23 s (bands at 65 k-points) on 4 vCPUs (Intel Xeon).", "r²SCAN+SOC single point with band energies, 2 runs (8 atoms, 80 k-points): 11 s (bands at 14 k-points) and 13 s (with a search for the band edges over many further k-points) on 16 vCPUs (Intel Xeon).", "Together these used 21 vCPU-minutes."]}}